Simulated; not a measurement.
{"formula": "Sr2CuZn4Ga3", "space_group": "P-4m2", "property": "Bader charges", "method": {"name": "r²SCAN, with Bader's analysis of the density", "program": "our DFT code", "known_error": "In our tests on over 100 crystals, our DFT code's and VASP's mean charges of an element differed by 0.01 e in the median, and by about 0.3 e at most, in perchlorates, where our DFT code's match a calculation with all the electrons."}, "notes": ["Sites are numbered by element in the order of the structure's list, and are given only where an element's atoms differ by 0.05 e or more.", "A Bader charge is not an oxidation state: in a salt it's usually smaller, and in an alloy it also counts how the atoms share the space.", "Our own script averages the atoms' charges, and gives any maximum of the density on a bond between two like atoms of a non-metal or metalloid to those atoms.", "Electrons between the atoms, as in an electride, count as an atom's unless the density has a maximum there."], "values": {"mean_charges_e": {"Sr": 1.37, "Cu": -0.34, "Zn": -0.25, "Ga": -0.47}, "charges_of_unlike_sites_e": {"Zn1": -0.18, "Zn2": -0.18, "Zn3": -0.32, "Ga1": -0.32, "Ga2": -0.54}, "mean_basin_volumes_Å3": {"Sr": 19.0, "Cu": 18.2, "Zn": 18.9, "Ga": 22.1}}, "structure": {"cell": {"a": 4.361, "c": 10.41}, "sites": [["Sr", "2g", 0, 0.5, 0.247], ["Cu", "1a", 0, 0, 0], ["Zn", "1c", 0.5, 0.5, 0.5], ["Zn", "1d", 0, 0, 0.5], ["Zn", "2g", 0, 0.5, 0.8804], ["Ga", "1b", 0.5, 0.5, 0], ["Ga", "2g", 0, 0.5, 0.6337]], "relaxed_in": "r²SCAN", "starting_structure": "a calculated one from the Alexandria database"}, "ground_state": {"method": "r²SCAN", "program": "our DFT code", "energy_above_hull_meV_per_atom": 54, "magnetic_order": "none"}, "run_times": {"this_property": ["Our DFT code, r²SCAN single point with Bader charges (10 atoms, 432 k-points): 47 s on 4 vCPUs (AMD EPYC)."]}}